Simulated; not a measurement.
{"formula": "AgIn17Ga11", "space_group": "Cm", "property": "plasma frequency and Fermi velocity", "method": {"name": "r²SCAN", "program": "The DFT code and BoltzTraP2 26.3.1", "known_error": "In our tests on 28 metals, its plasma frequencies missed the measured ones by 13% in the median and were mostly too high, most of all in the magnets Fe and FeSn, at 1.7 and 2.6 times the measured."}, "notes": ["The sums over the Fermi surface are at 300 K, without spin–orbit coupling. The plasma frequency is Drude's, unscreened. All electrons are taken to have one mean free path λ, which isn't calculated. Correlations that make electrons heavier are left out."], "caution": "Some of these results are doubtful; see the notes after them.", "structure": {"cell": {"a": 11.237, "b": 14.037, "c": 9.493, "beta": 115.61}, "sites": [["Ag", "2a", -0.0126, 0, -0.0193], ["In", "2a", -0.0842, 0, 0.4809], ["In", "2a", 0.3812, 0, 0.6465], ["In", "2a", 0.4718, 0, 0.3987], ["In", "2a", 0.6331, 0, 0.2103], ["In", "2a", 0.6902, 0, 0.9164], ["In", "4b", 0.128, 0.1139, 0.8428], ["In", "4b", 0.2054, 0.1166, 0.2197], ["In", "4b", 0.1437, 0.1362, 0.5154], ["In", "4b", 0.3595, 0.3098, 0.8726], ["In", "4b", 0.36, 0.2784, 0.5111], ["In", "4b", 0.4858, 0.1945, 0.2337], ["Ga", "2a", 0.7701, 0, 0.6555], ["Ga", "4b", 0.0507, 0.3124, 0.8106], ["Ga", "4b", 0.1205, 0.338, 0.5811], ["Ga", "4b", 0.2024, 0.3099, 0.1185], ["Ga", "4b", 0.4291, 0.4018, 0.2009], ["Ga", "4b", 0.403, 0.098, 0.9317]], "relaxed_in": "r²SCAN", "starting_structure": "a calculated one from the Alexandria database"}, "values": {"plasma_frequency_eV": 3.74, "rms_fermi_velocity_1e5_m_per_s": 5.8, "resistivity_times_mean_free_path_1e-16_ohm_m2": 22.2, "lowest_plasma_frequency_eV": 3.49, "highest_plasma_frequency_eV": 3.94, "resistivity_times_mean_free_path_along_best_axis_1e-16_ohm_m2": 20.0, "resistivity_times_mean_free_path_along_worst_axis_1e-16_ohm_m2": 25.0}, "ground_state": {"method": "r²SCAN", "program": "dft", "energy_above_hull_meV_per_atom": 65, "magnetic_order": "none"}, "notes_on_the_results": {"notes": ["The plasma frequency is 3.94 eV along b, 3.77 at 7° from the normal to the bc plane and 3.49 at 7° from c, with a root mean square of 3.74. On their own k-mesh, these sums have 0.37 states per eV and atom at the Fermi level.", "The resistivity times λ is 20.0 × 10⁻¹⁶ Ω m² along b, 22.4 normal to the bc plane and 25.0 along c, with a harmonic mean of 22.2.", "A check of the slopes at some points suggests that the interpolation makes the plasma frequency about 4% too low.", "The remaining notes are on the crystal's structure and ground state.", "The crystal's relaxation moved far from the starting structure."]}, "run_times": {"this_property": ["r²SCAN single point with band energies, 28 runs (29 atoms, 80 k-points): from 31 s (bands at 46 k-points) to 23 min (bands at 1,016 k-points) on 16 vCPUs, summing to 4.2 h.", "BoltzTraP2, band interpolation and Boltzmann transport, 5 runs (29 atoms): from 3 s (10 bands, 46 irreducible k-points) to 35 s (11 bands, 1,969 irreducible k-points) on 4 vCPUs (AMD EPYC), summing to 57 s.", "BoltzTraP2, band interpolation and Boltzmann transport, 2 runs (29 atoms, 11 bands): 1.8 min (5,414 irreducible k-points) and 5.9 min (11,176 irreducible k-points) on 32 vCPUs.", "Together these used 72 vCPU-hours."]}}